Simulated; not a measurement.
{"formula": "SrBi2IrO6", "space_group": "P2_1/c", "property": "lattice thermal conductivity", "of": {"temperature_K": 300}, "method": {"name": "harmonic phonons by finite displacements in r²SCAN", "program": "Our DFT code for the forces and phonopy 4.13 for the interpolation, with our own scripts for the force constants and sums", "known_error": "In our tests of r²SCAN, 11 of 136 crystals with a measured structure had an imaginary mode, and in 7 crystals whose lowest mode was at 20i to 73i cm⁻¹, VASP's lay within 9 cm⁻¹ of it."}, "notes": ["Wavevectors q are in the reciprocal axes of the conventional cell.", "The vibrations are calculated without spin–orbit coupling, which can shift them with such heavy atoms.", "The remaining notes are on the crystal's structure and ground state.", "The magnetic orders were compared without spin–orbit coupling, which is strong on Ir, and can change which is lowest.", "r²SCAN can choose the wrong magnetic order, or give one to a crystal that really has none."], "caution": "The crystal's structure or ground state is in some doubt; see the notes after the results.", "values": {"conductivity_W_per_m_K": null}, "structure": {"cell": {"a": 5.643, "b": 6.397, "c": 9.87, "beta": 123.76}, "sites": [["Sr", "2a", 0, 0, 0], ["Bi", "4e", 0.2244, 0.0568, 0.7179], ["Ir", "2d", 0.5, 0, 0.5], ["O", "4e", 0.1673, 0.0954, 0.2843], ["O", "4e", 0.1916, 0.6494, 0.0125], ["O", "4e", 0.4109, 0.2315, 0.6014]], "relaxed_in": "r²SCAN", "starting_structure": "a calculated one from the Alexandria database"}, "ground_state": {"method": "r²SCAN", "program": "our DFT code", "energy_above_hull_meV_per_atom": 65, "magnetic_order": "antiferromagnetic"}, "notes_on_the_results": {"notes": ["No conductivity was calculated, since the Boltzmann equation needs every phonon to be real.", "There are imaginary modes at 1 of the 8 wavevectors that were calculated. The lowest calculated mode is 21i cm⁻¹ at q = (1/2, 0, 0). It has 39% of its kinetic energy on Bi, 36% on Sr and 24% on O. So the crystal would probably distort at 0 K, unless zero-point motion prevents it. Heat can make such a structure stable, which harmonic phonons can't show.", "The remaining notes are on the crystal's structure and ground state.", "The ground state's band edges weren't searched for again with spin–orbit coupling, so its gap with that may be too wide.", "Without a U, the gap in r²SCAN of a compound with moments on an open d shell can be several times too narrow."]}, "run_times": {"this_property": ["Our DFT code, r²SCAN single point, 146 runs (spin-polarised): from 43 s (40 atoms, 96 k-points) to 10 min (80 atoms, 48 k-points) on 16 vCPUs, summing to 11 h.", "Our DFT code, PBEsol+U single point, 7 runs (40 atoms, spin-polarised): from 7 s (18 k-points) to 81 s (96 k-points) on 16 vCPUs, summing to 3.5 min.", "Our DFT code, PBEsol+U search for the lowest filling of the orbitals (40 atoms, 9 k-points, spin-polarised, light settings): 85 s on 4 vCPUs (Intel Xeon).", "Our DFT code, PBEsol+U relaxation (40 atoms, 36 k-points, spin-polarised, 8 steps): 57 s on 16 vCPUs (Intel Xeon).", "Our DFT code, PBEsol+U single point with band energies, 2 runs (40 atoms, 72 k-points, spin-polarised): 28 s (bands at 21 k-points) and 2.0 min (bands at 101 k-points) on 16 vCPUs.", "Our DFT code, PBEsol+U DFPT permittivity and Born charges with their ground state (40 atoms, 72 k-points, further k-points of its own for the field's response, spin-polarised): 11 min on 16 vCPUs (Intel Xeon).", "phonopy, phonon spectrum and thermal properties from given force constants (20 atoms): 7 s on 4 vCPUs (AMD EPYC).", "phonopy, phonon density of states from given force constants (20 atoms): 3 s on 4 vCPUs (AMD EPYC).", "Together these used 178 vCPU-hours."]}}